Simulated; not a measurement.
{"formula": "NaBa3PdO6", "space_group": "R-3c", "property": "Bader charges", "method": {"name": "r²SCAN, with Bader's analysis of the density", "program": "our DFT code", "known_error": "In our tests on over 100 crystals, our DFT code's and VASP's mean charges of an element differed by 0.01 e in the median, and by about 0.3 e at most, in perchlorates, where our DFT code's match a calculation with all the electrons."}, "notes": ["A Bader charge is not an oxidation state: in a salt it's usually smaller, and in an alloy it also counts how the atoms share the space.", "Our own script averages the atoms' charges, and gives any maximum of the density on a bond between two like atoms of a non-metal or metalloid to those atoms.", "Electrons between the atoms, as in an electride, count as an atom's unless the density has a maximum there.", "The remaining notes are on the crystal's structure and ground state.", "Without a U, r²SCAN can turn an insulating oxide or halide with moments into a metal.", "r²SCAN can give a metal moments that are too large, or that the real one lacks, and can choose the wrong order."], "caution": "The crystal's structure or ground state is in some doubt; see the notes after the results.", "values": {"mean_charges_e": {"Na": 0.86, "Ba": 1.55, "Pd": 1.49, "O": -1.17}, "mean_basin_volumes_Å3": {"Na": 8.4, "Ba": 23.3, "Pd": 10.5, "O": 14.4}}, "structure": {"cell": {"a": 10.096, "c": 11.913}, "sites": [["Na", "6a", 0, 0, 0.25], ["Ba", "18e", 0.3592, 0, 0.25], ["Pd", "6b", 0, 0, 0], ["O", "36f", 0.018, 0.1695, 0.4001]], "relaxed_in": "r²SCAN", "starting_structure": "a calculated one from the Open Quantum Materials Database"}, "ground_state": {"method": "r²SCAN", "program": "our DFT code", "energy_above_hull_meV_per_atom": 0, "magnetic_order": "ferromagnetic"}, "notes_on_the_results": {"notes": ["The remaining notes are on the crystal's structure and ground state.", "The Pd ions lie on a symmetry axis and, by a rough count from the net moment, may have their d level partly filled. Uniform strains that split it led to no clearly lower state, but no run started from a Jahn–Teller distortion that alternates from ion to ion. So r²SCAN could have missed a gap that needs such a distortion, or an order of the orbitals or charges.", "The ground state's Fermi level lies about 0.2 eV below a gap of about 2.1 eV, with 2 holes between them for every 22 atoms."]}, "run_times": {"this_property": ["Our DFT code, r²SCAN single point with Bader charges (22 atoms, 8×8×8 k-mesh, spin-polarised): 2.3 min on 16 vCPUs (Intel Xeon)."]}}